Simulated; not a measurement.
{"formula": "TlThF5", "space_group": "P2_1/c", "property": "band gap", "method": {"name": "HSE06, without phonons or spin–orbit coupling, but for the values that name the coupling", "program": "dft", "known_error": "In our tests on ten halides of Tl or Pb, HSE06 without spin–orbit coupling missed the measured gap by 0.3 eV on average, either way."}, "notes": ["HSE06's band edges were sought on its k-mesh, at points where the ground state's bands lie at or near their edges, and where its own levels pointed to a narrower gap. So a place that symmetry doesn't fix is usually taken from those bands, and is only rough.", "The change that spin–orbit coupling makes to the gap is from HSE06 made self-consistent with it.", "In our tests on five halides of Tl or Pb, HSE06's gap with the coupling was 0.4 to 1.0 eV narrower than the measured one.", "Coordinates of k are in the reciprocal axes of the conventional cell."], "values": {"band_gap_eV": 5.88, "gap_type": "indirect, but nearly direct", "valence_top_at": "near k = (0.4, 0, 0.2)", "conduction_bottom_at": "zone-boundary point k = (0, 0, 0.5)", "least_direct_gap_eV": 5.91, "least_direct_gap_at": "near k = (0.5, 0.13, 0)", "band_gap_with_spin_orbit_eV": 5.61, "gap_type_with_spin_orbit": "indirect", "least_direct_gap_with_spin_orbit_eV": 5.65}, "structure": {"cell": {"a": 8.086, "b": 7.209, "c": 8.951, "beta": 117.8}, "sites": [["Tl", "4e", 0.0781, 0.1306, 0.3475], ["Th", "4e", 0.415, 0.6556, 0.6379], ["F", "4e", 0.1048, 0.683, 0.5025], ["F", "4e", 0.328, 0.1393, 0.2136], ["F", "4e", 0.3349, 0.0786, 0.9271], ["F", "4e", 0.342, 0.5211, 0.1413], ["F", "4e", 0.364, 0.7037, 0.8751]], "relaxed_in": "r²SCAN", "starting_structure": "a calculated one from the Materials Project"}, "ground_state": {"method": "r²SCAN", "program": "dft", "energy_above_hull_meV_per_atom": 0, "band_gap_eV": 5.19, "band_gap_with_spin_orbit_eV": 4.9, "magnetic_order": "none"}, "run_times": {"this_property": ["HSE06 single point with band energies, 2 runs (28 atoms): 44 s (8 k-points, bands at 5 k-points) and 58 s (20 k-points, bands at 8 k-points) on 16 vCPUs (AMD EPYC).", "HSE06+SOC single point with band energies (28 atoms, 8 k-points, bands at 5 k-points): 3.1 min on 32 vCPUs (AMD EPYC).", "Together these used 2.1 vCPU-hours."]}}